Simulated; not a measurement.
{"formula": "MoS2", "space_group": "P6_3/mmc", "property": "point defect", "of": {"defect": "interstitial N"}, "method": {"name": "DD-RSH-CAM supercell at one k-point, with the atoms relaxed from where r²SCAN+rVV10 left them after a search in PBEsol, and corrected for its size, with r²SCAN+rVV10's changes of energy in a larger supercell of 114 atoms", "program": "VASP 6.6.1, with our DFT code for the band gap and the permittivities, and pydefect 0.10.1 for the correction", "known_error": "This sort of defect wasn't checked systematically, but donors' levels deeper than 0.1 eV were 0.4 eV from measured ones on average, and anion vacancies' 0.2 eV; those tests had no larger supercell and no relaxation in the hybrid. This method failed a later check on impurities of many sorts, though it would have passed without the cases in Ge. It missed 6 of 24 measured levels, and we allowed at most a fifth. With each missed one put at a band edge, it was off by 19% of the gap on average, and a guess of mid-gap by 28%. That leaves out 82 more, which it hadn't settled or hadn't been run for. Of the 17 in hosts other than Ge it missed 3, and was off by 14%, against that guess's 25%."}, "notes": ["Charges from +1 to −3 were calculated, in a supercell of 54 atoms whose images lie 9.5 Å apart. There, at one mean-value k-point, away from Γ, VASP relaxed 19 defect structures with PBEsol, and then, with r²SCAN+rVV10, the best at each charge that the defect held. A relaxation stops, often at its first step in the second functional, once it is predicted to gain under 4 meV more in the first or 8 meV in the second, and that gain is counted. One that runs out of steps may have up to 50 meV left. The size correction (after Kumagai and Oba) uses a static permittivity of 5.8 to 14.8 by axis.", "Each charge's spin was chosen at a k-point that splits degenerate levels, and in PBEsol unless another came close there, so a higher one may be the true one. Only its likeliest places were calculated, so a lower one may have been missed. Only the nearest neighbours are listed, so longer bonds may be left out."], "caution": "Some of these results are doubtful; see the notes after them.", "structure": {"cell": {"a": 3.173, "c": 12.435}, "sites": [["Mo", "2c", "1/3", "2/3", 0.25], ["S", "4f", "1/3", "2/3", 0.6249]], "relaxed_in": "r²SCAN+rVV10", "starting_structure": "a measured one from the Crystallography Open Database"}, "values": {"host_band_gap_eV": 1.47, "stable_charges": [0, -1], "transition_levels": [{"charges": "0/-1", "above_valence_band_eV": 0.75, "below_conduction_band_eV": 0.72}], "capture_of_a_carrier": {"charge_before": -1, "captures": "hole", "zero_phonon_line_eV": 0.75, "relaxation_energy_eV": 0.09, "mean_phonon_energy_meV": 34, "huang_rhys_factor": 2.6, "classical_barrier_to_nonradiative_capture_eV": 1.24, "emission_peak_if_radiative_eV": 0.66, "emission_width_at_300_K_eV": 0.17}}, "ground_state": {"method": "r²SCAN+rVV10", "program": "our DFT code", "energy_above_hull_meV_per_atom": 0, "magnetic_order": "none"}, "notes_on_the_results": {"notes": ["VASP then relaxed the perfect cell and four of the defect's structures in DD-RSH-CAM, on the same lattice but without dispersion forces. The perfect cell's atoms moved by up to 0.02 Å, which gained 0.23 eV, and the defect's structures were given the same moves beforehand. The valence-band top is the perfect cell's highest level, moved by r²SCAN's step from its k-point to the true top. The gap of 1.47 eV is DD-RSH-CAM's by our DFT code on r²SCAN's structure, less the 0.01 eV by which relaxing narrowed it at the cell's k-point. DD-RSH-CAM's share of exact exchange falls from 100% at short range to 8% at long range, which is the inverse of the crystal's electronic permittivity, and is half way between at 0.3 Å. Where a band edge is made of d levels whose shell isn't full, DD-RSH-CAM's gap can be far too wide: by 1 to 3 eV in the monoxides from MnO to NiO (Liu et al., 2020, J. Phys.: Condens. Matter 32, 015502). In our tests it is 0.7 eV too wide in TiO₂, whose shell is empty, and in LiCoO₂, whose cobalt has no moment, it is 6.5 eV where HSE06 gives 4.2.", "With r²SCAN+rVV10, VASP also relaxed the states that are stable or nearly so in a larger supercell, of 114 atoms whose images lie 13.8 Å apart, and corrected them likewise. That changed their energies by −0.02 eV at +1, −0.06 eV at 0 and −0.07 eV at −1. DD-RSH-CAM wasn't run in that cell, and its energies at those charges are given the same changes.", "As the Fermi level rises through the gap, the defect's charge goes from 0 to −1. (0/−1) lies 0.75 eV above the valence-band top and 0.72 eV below the conduction-band bottom. No positive state was found to be stable in the gap (though the crossing (+1/0) lies only 0.08 eV inside the valence band).", "Counting from the valence-band top, the study from r²SCAN+rVV10's energies, in HSE06's gap of 1.5 eV, has (0/−1) at 0.66 eV. That puts (0/−1) 0.81 eV below HSE06's conduction-band bottom.", "At a charge of −1, it has 1 S at 1.64 Å, and one S atom has moved 1.0 Å away from it. At a charge of 0, with one unpaired electron and 70% of the atoms' spin on one S and one Mo, it has 1 S at 1.63 Å, and one S atom has moved 1.0 Å away from it.", "The defect's own relaxation in DD-RSH-CAM gained 0.01 eV at +1, 0.01 eV at 0, 0.01 eV at −1 and 0.07 eV at −3.", "At a charge of −1 the defect can capture a hole from the valence-band top, which frees 0.75 eV. The atoms then move, by 1.6 amu^½ Å in mass-weighted distance, and give 0.09 eV to phonons, so the emission peaks at 0.66 eV. By the forces that set off that motion, the phonons' mean energy is 34 meV, and so the Huang–Rhys factor is 2.6. That makes the band 0.13 eV wide at half its height in the cold, and 0.17 eV at 300 K. The two states' parabolas cross 1.2 eV up, which is the classical barrier to capture without light. Any error in DD-RSH-CAM's gap passes into these energies. Stiff modes rule the phonons' mean energy, so the Huang–Rhys factor is a lower bound. This hybrid's light wasn't checked against measurement.", "At a charge of +1 at least one starting structure didn't settle, or rearranged the whole cell, and is left out.", "The functionals r²SCAN+rVV10, HSE06 and DD-RSH-CAM agree that this defect can turn negative (an acceptor level), and that it is stable at a charge of 0 and −1. A level counts here however deep it is, and needn't dope the crystal. The one level that can be compared is (0/−1): r²SCAN+rVV10, HSE06 and DD-RSH-CAM put it 45%, 52% and 51% of the way up their gaps, and differ by 7% of the gap. These results aren't independent: each hybrid starts from r²SCAN+rVV10's structures and spins and tries no other charge, and r²SCAN+rVV10 takes HSE06's band edges.", "Across a series of dopants between the atoms in this crystal, r²SCAN+rVV10 and HSE06 mostly agree on the trend of the levels that both give as values. Among 18 dopants, 64 pairs of those levels have the same charges and lie at least 5% of the gap apart in some functional, and both put 55 of these pairs in the same order. That leaves out any level that one of them doesn't settle, on which they may agree less. On whether a dopant can turn positive, negative, both or neither anywhere in the gap, they agree for 22 of the 23 whose stable charges both give. DD-RSH-CAM has too few of those levels to be compared.", "The remaining notes are on the crystal's structure and ground state.", "At its size, the gap in r²SCAN+rVV10 is typically 20 to 40% too narrow, by our tests, and can be under half the real one."]}, "run_times": {"this_property": ["Our DFT code, r²SCAN DFPT permittivity and Born charges with their ground state (6 atoms, 243 k-points, further k-points of its own for the field's response): 32 s on 4 vCPUs (Intel Xeon).", "Our DFT code, RPA@r²SCAN dielectric matrix at one q-point with its ground state (6 atoms, 9 k-points, 973 empty bands, 150 eV screening cutoff): 5 s on 16 vCPUs (AMD EPYC).", "Our DFT code, DD-RSH-CAM single point (6 atoms, 243 k-points): 16 s on 16 vCPUs (AMD EPYC).", "Our DFT code, DD-RSH-CAM's screened stand-in single point with band energies (6 atoms, 243 k-points, bands at 4 k-points): 43 s on 16 vCPUs (AMD EPYC).", "Our DFT code, r²SCAN single point, 2 runs (6 atoms): 4 s (98 k-points) and 9 s (432 k-points) on 4 vCPUs (Intel Xeon).", "Our DFT code, r²SCAN single point with band energies, 4 runs (6 atoms): from 7 s (98 k-points, bands at 8 k-points) to 11 s (98 k-points, bands at 79 k-points) on 4 vCPUs (Intel Xeon), summing to 34 s.", "Our DFT code, HSE06 single point with band energies (6 atoms, 243 k-points, bands at 4 k-points): 47 s on 16 vCPUs (Intel Xeon).", "Our DFT code, r²SCAN DFPT Γ-point phonons, permittivity and Born charges with their ground state (6 atoms, 243 k-points, further k-points of its own for the field's response): 12 s on 16 vCPUs (Intel Xeon).", "pydefect, finite-size charge corrections, 26 runs: 2 to 3 s each on 4 vCPUs (AMD EPYC), summing to 58 s.", "Its runs, timed or not, include those on the perfect crystal, and the semilocal search for the defect's structures."]}}